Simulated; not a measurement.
{"formula": "La3Ag", "space_group": "P4/mmm", "property": "surface energy and work function", "of": {"face": "(1 0 2)", "termination": "La, with LaAg at 0.21 Å beneath it as cut"}, "method": {"name": "r²SCAN on a slab", "program": "dft", "known_error": "In our r²SCAN tests on four faces of Fe and Ni, work functions were 0.25 to 1.0 eV too low, and Fe's mean surface energy matched measurement; other magnets' are untested."}, "notes": ["The slab was started in the crystal's magnetic order, and no other was tried at the face.", "The surface stress is rough: in our test on one face of a metal, it went from 0.8 to 1.9 N/m with the mesh and the thickness.", "The cut breaks 17.9 La–La (3.71 to 3.82 Å) and 9.0 La–Ag (3.29 Å) bonds per nm², for the two new faces together.", "The slab is bare and stoichiometric. A learned potential (PET-OMat) chose its cut and starting positions, from which r²SCAN relaxed it. A reconstruction may have been missed, and no other thickness was tried."], "caution": "Some of these results are doubtful; see the notes after them.", "structure": {"cell": {"a": 3.822, "c": 8.832}, "sites": [["La", "1a", 0, 0, 0], ["La", "2h", 0.5, 0.5, 0.2871], ["Ag", "1b", 0, 0, 0.5]], "relaxed_in": "r²SCAN", "starting_structure": "a calculated one from the Alexandria database", "slab": {"atoms": 16, "thickness_A": 11.6, "surface_cell": {"a": 3.82, "b": 11.68, "gamma": 90.0}}}, "values": {"surface_energy_J_per_m2": 0.69, "work_function_eV": 2.98, "tensile_surface_stress_averaged_over_directions_N_per_m": 0.5, "outer_atoms_move_out_from_slab_middle_A": {"La": 0.14}}, "ground_state": {"method": "r²SCAN", "program": "dft", "energy_above_hull_meV_per_atom": 20, "magnetic_order": "ferromagnetic", "kind_of_order_is_decided_in_this_method": false}, "notes_on_the_results": {"notes": ["Those differ slightly, which adds to the error of any difference between the runs, and can by itself fail a check.", "The remaining notes are on the crystal's structure and ground state.", "The magnetic order is undecided, since the lowest states are too close to rank with confidence. DFT often gives a metal weak moments that the real one lacks, so this one's may not be real."]}, "run_times": {"this_property": ["The learned potential PET-OMat, first guess at the structure, which DFT may not use (4 atoms): 6 s on 4 vCPUs (Intel Xeon).", "The learned potential PET-OMat, screening and relaxations of candidate slabs, 3 runs (at most 96 atoms): from 22 s (1 face) to 2.2 min (14 faces) on 16 vCPUs (Intel Xeon), summing to 3.1 min.", "r²SCAN relaxation in a fixed cell, 3 runs (spin-polarised, cell with vacuum): from 3.0 min (24 atoms, 30 k-points, 6 steps) to 4.6 min (12 atoms, 50 k-points, 5 steps) on 16 vCPUs, summing to 11 min.", "r²SCAN single point, 5 runs (spin-polarised): from 53 s (8 atoms, 1,020 k-points) to 3.2 min (24 atoms, 60 k-points, cell with vacuum) on 16 vCPUs, summing to 9.3 min.", "r²SCAN single point, 3 runs (4 atoms, spin-polarised): from 74 s (1,800 k-points) to 3.8 min (1,725 k-points) on 4 vCPUs (Intel Xeon), summing to 7.3 min.", "r²SCAN relaxation in a fixed cell (8 atoms, 100 k-points, spin-polarised, cell with vacuum, 3 steps): 2.0 min on 16 vCPUs (AMD EPYC).", "Together these used 7.4 vCPU-hours.", "These runs were for 4 cuts of its faces together."]}}